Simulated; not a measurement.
{"formula": "CuRhF6", "space_group": "R-3", "property": "phonon spectrum", "method": {"name": "harmonic phonons by finite displacements in r²SCAN", "program": "The DFT code for the forces and phonopy 4.13 for the interpolation, with our own scripts for the force constants and sums", "known_error": "In our tests of r²SCAN on magnetic insulators, mostly with a U, the highest optical frequency at Γ, without any longitudinal shift, was typically 1% from the measured one and at worst 35% (17 crystals), and the entropy, which lacks the spins' part, up to 22% too low (4)."}, "notes": ["The force constants are from frozen waves at 4 distinct wavevectors, on a superlattice that is at least 9 Å across.", "The LO–TO splitting is from Born charges and ε∞ found by perturbation theory with PBEsol+U, on the crystal as relaxed in PBEsol+U, with a U of 7 eV on Cu and 3.5 eV on Rh, so the longitudinal modes and the highest frequency are less sure than the rest.", "The optical frequencies at Γ are without the shift of the longitudinal modes.", "On a superlattice under 10 Å across the displacements may be off by 5% or more, since it has few of the long waves on which they rest.", "The sums over the modes are given whether or not the crystal survives to each temperature, and leave out anharmonicity, thermal expansion and the spins' part.", "An instability between the calculated wavevectors could be missed, as could a weak one to a uniform strain.", "The Debye temperature is that of a Debye spectrum with the same mean frequency, and can lie far from the usual one, which rests on the sound waves.", "The dispersion's lines are in the reciprocal axes of the conventional cell, and run from Γ up to the wave that doubles the primitive cell. A point with * is interpolated, which is least sure for the lowest branches, and can make a real mode imaginary. At ζ = 0 the longitudinal modes have their shift for that direction. On a superlattice under 10 Å across, a low mode with * can be off by half or more, as one was in our test of HfVGe.", "Wavevectors q are in the reciprocal axes of the conventional cell.", "The remaining notes are on the crystal's structure and ground state.", "r²SCAN can choose the wrong magnetic order, or give one to a crystal that really has none."], "caution": "Some of these results are doubtful; see the notes after them.", "values": {"has_imaginary_modes": false, "highest_frequency_cm-1": 643, "optical_frequencies_at_gamma_cm-1": [169, 169, 194, 194, 217, 240, 240, 260, 264, 281, 296, 296, 396, 410, 410, 476, 476, 508, 546, 550, 550], "highest_longitudinal_frequency_at_gamma_cm-1": 643, "frequencies_at_zone_boundary_cm-1": {"q = (0, 1/2, 1)": [91, 93, 131, 146, 156, 189, 196, 203, 216, 234, 244, 257, 279, 293, 306, 392, 413, 427, 455, 478, 528, 550, 555, 564], "q = (0, 0, 3/2)": [116, 116, 130, 130, 165, 178, 202, 202, 224, 224, 226, 255, 327, 327, 352, 355, 359, 359, 499, 499, 532, 547, 547, 549], "q = (1/2, 0, 1/2)": [118, 121, 128, 136, 156, 160, 176, 202, 220, 241, 247, 268, 310, 323, 337, 353, 374, 377, 490, 502, 538, 544, 548, 550]}, "dispersion_cm-1": {"(ζ, 0, 0)": {"ζ = 0": [0, 0, 0, 169, 169, 194, 198, 217, 240, 245, 260, 264, 281, 296, 296, 396, 410, 416, 476, 476, 508, 546, 550, 639], "ζ = 3/8*": [81, 85, 118, 153, 159, 177, 198, 201, 212, 238, 253, 265, 290, 311, 342, 356, 386, 395, 491, 493, 526, 545, 548, 575], "ζ = 3/4*": [77, 114, 138, 149, 154, 176, 189, 211, 222, 226, 242, 265, 287, 326, 345, 349, 368, 411, 474, 500, 524, 545, 553, 567], "ζ = 9/8*": [84, 89, 126, 148, 153, 193, 201, 205, 222, 233, 236, 261, 304, 307, 339, 357, 384, 390, 489, 495, 519, 548, 550, 577], "ζ = 3/2": [91, 93, 131, 146, 156, 189, 196, 203, 216, 234, 244, 257, 279, 293, 306, 392, 413, 427, 455, 478, 528, 550, 555, 564]}, "(ζ, ζ, 0)": {"ζ = 0": [0, 0, 0, 169, 169, 194, 198, 217, 240, 245, 260, 264, 281, 296, 296, 396, 410, 416, 476, 476, 508, 546, 550, 639], "ζ = 1/6*": [36, 85, 89, 157, 164, 193, 199, 204, 218, 234, 252, 268, 282, 312, 333, 370, 381, 408, 487, 491, 518, 544, 550, 597], "ζ = 1/4*": [65, 119, 128, 152, 156, 162, 191, 198, 215, 244, 259, 264, 276, 316, 354, 354, 366, 408, 485, 493, 533, 546, 550, 563], "ζ = 1/3*": [94, 123, 127, 146, 156, 164, 186, 199, 214, 248, 255, 262, 275, 309, 326, 365, 391, 410, 475, 490, 535, 547, 549, 557], "ζ = 1/2": [91, 93, 131, 146, 156, 189, 196, 203, 216, 234, 244, 257, 279, 293, 306, 392, 413, 427, 455, 478, 528, 550, 555, 564]}, "(0, 0, ζ)": {"ζ = 0": [0, 0, 0, 169, 169, 194, 194, 239, 240, 240, 260, 264, 281, 296, 296, 399, 410, 410, 476, 476, 508, 550, 550, 643], "ζ = 3/8*": [35, 35, 43, 166, 166, 196, 196, 232, 237, 237, 256, 263, 289, 300, 300, 396, 402, 402, 480, 480, 507, 549, 549, 634], "ζ = 3/4*": [68, 68, 87, 157, 157, 199, 199, 219, 231, 231, 245, 260, 309, 309, 309, 386, 386, 387, 489, 489, 507, 548, 548, 608], "ζ = 9/8*": [97, 97, 130, 144, 144, 201, 201, 202, 226, 226, 231, 257, 320, 320, 331, 368, 368, 373, 496, 496, 516, 548, 548, 575], "ζ = 3/2": [116, 116, 130, 130, 165, 178, 202, 202, 224, 224, 226, 255, 327, 327, 352, 355, 359, 359, 499, 499, 532, 547, 547, 549]}}, "density_of_states": {"bin_width_cm-1": 40, "percent_of_modes": [0, 2, 6, 11, 10, 12, 10, 7, 5, 7, 4, 2, 7, 14, 2, 0, 0]}, "mean_frequency_cm-1": 308, "mean_frequency_by_element_cm-1": {"Cu": 243, "Rh": 267, "F": 326}, "debye_temperature_of_the_mean_frequency_K": 591, "widest_gap_cm-1": 28, "branch_groups": [{"branches": 18, "range_cm-1": [0, 427], "kinetic_energy_percent": {"F": 72, "Cu": 16, "Rh": 12}}, {"branches": 6, "range_cm-1": [455, 643], "kinetic_energy_percent": {"F": 85, "Rh": 13}}], "zero_point_energy_meV_per_atom": 57.3, "vibrational_free_energy_meV_per_atom": {"50 K": 57, "100 K": 56, "200 K": 46, "298 K": 28, "600 K": -65, "1000 K": -245}, "vibrational_entropy_J_per_K_mol_atoms": {"50 K": 1.1, "100 K": 4.9, "200 K": 13.7, "298 K": 21.2, "600 K": 36.7, "1000 K": 49.0}, "isochoric_heat_capacity_J_per_K_mol_atoms": {"50 K": 2.8, "100 K": 8.7, "200 K": 16.7, "298 K": 20.3, "600 K": 23.6, "1000 K": 24.4}, "isochoric_specific_heat_at_298_K_J_per_g_K": 0.58, "mean_on_site_force_constant_N_per_m": {"Cu": 272, "Rh": 624, "F": 144}, "rms_displacement_along_one_axis_at_298_K_Å": {"Cu": 0.077, "Rh": 0.072, "F": 0.101}, "rms_displacement_along_one_axis_at_0_K_Å": {"Cu": 0.038, "Rh": 0.032, "F": 0.06}, "rms_displacement_by_axis_at_298_K_Å": {"Cu": {"c": 0.073, "perpendicular to c": 0.079}, "Rh": {"c": 0.068, "perpendicular to c": 0.074}, "F": {"c": 0.105, "perpendicular to c": 0.099}}}, "structure": {"cell": {"a": 4.855, "c": 13.453}, "sites": [["Cu", "3a", 0, 0, 0], ["Rh", "3b", 0, 0, 0.5], ["F", "18f", -0.001, 0.3478, 0.25]], "relaxed_in": "r²SCAN", "starting_structure": "a calculated one from the Open Quantum Materials Database"}, "ground_state": {"method": "r²SCAN", "program": "dft", "energy_above_hull_meV_per_atom": 0, "magnetic_order": "ferromagnetic"}, "notes_on_the_results": {"notes": ["Those differ slightly, which adds to the error of any difference between the runs, and can by itself fail a check.", "The zone's boundary is listed only where a wave doubles the cell. The softest mode there has 42% of its kinetic energy on Rh, 34% on F and 24% on Cu, and moves the atoms mostly perpendicular to c.", "The forces are those of its calculated ferromagnetic order at 0 K.", "The remaining notes are on the crystal's structure and ground state.", "Without a U, the gap in r²SCAN of a compound with moments on an open d shell can be several times too narrow.", "The ground state leaves out spin–orbit coupling, which is strong on Rh, and can change or remove the moments, and with them the order and any gap."]}, "run_times": {"this_property": ["r²SCAN single point, 43 runs (spin-polarised): from 13 s (8 atoms, 784 k-points) to 1.8 min (16 atoms, 392 k-points) on 16 vCPUs (AMD EPYC), summing to 42 min.", "PBEsol+U single point, 5 runs (8 atoms, 100 k-points, spin-polarised): 10 s to 2.2 min each on 4 vCPUs (AMD EPYC), summing to 7.8 min.", "PBEsol+U search for the lowest filling of the orbitals, 3 runs (8 atoms, 3×3×3 k-mesh, spin-polarised, light settings): 6 to 61 s each on 4 vCPUs (AMD EPYC), summing to 1.8 min.", "PBEsol+U single point, 7 runs (8 atoms, spin-polarised): from 7 s (60 k-points, light settings) to 29 s (100 k-points) on 4 vCPUs (AMD EPYC), summing to 1.8 min.", "PBEsol+U single point, 2 runs (8 atoms, spin-polarised): 13 s (432 k-points) and 19 s (480 k-points) on 16 vCPUs (AMD EPYC).", "PBEsol+U relaxation (8 atoms, 6×6×6 k-mesh, spin-polarised, 18 steps): 81 s on 4 vCPUs (AMD EPYC).", "PBEsol+U relaxation, 2 runs (8 atoms, 210 k-points, spin-polarised): 12 s (2 steps) and 28 s (10 steps) on 16 vCPUs (AMD EPYC).", "PBEsol+U single point with band energies, 2 runs (8 atoms, 432 k-points, spin-polarised): 13 s (bands at 45 k-points) and 24 s (bands at 657 k-points) on 16 vCPUs (AMD EPYC).", "PBEsol+U DFPT permittivity and Born charges with their ground state (8 atoms, 252 k-points, further k-points of its own for the field's response, spin-polarised): 61 s on 16 vCPUs (AMD EPYC).", "phonopy, phonon spectrum and thermal properties from given force constants (8 atoms): 4 s on 4 vCPUs (AMD EPYC).", "phonopy, phonon density of states from given force constants (8 atoms): 3 s on 4 vCPUs (AMD EPYC).", "phonopy, phonon dispersion from given force constants (8 atoms): 2 s on 4 vCPUs (AMD EPYC).", "Together these used 13 vCPU-hours."]}}